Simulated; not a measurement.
{"formula": "Sr2NpPuO6", "space_group": "P2_1/c", "property": "Mössbauer parameters", "of": {"nucleus": "237Np"}, "method": {"name": "r²SCAN", "program": "dft", "known_error": "In our tests its isomer shifts missed 6 measured ones by 6 mm/s on average, of a range of 92."}, "notes": ["The parameters are for atoms at rest. They are calculated with harder PAW data than usual. Velocities are for the γ ray of 59.54 keV. They are calculated without the U, on the structure and in the magnetic order that r²SCAN+U gave. The coupling is eQVzz, for the ground level's tabulated quadrupole moment Q of +3886 mb (Stone, IAEA, INDC(NDS)-0833, 2021).", "The isomer shift is against NpAl₂, from the density at the nucleus by a straight line that is fitted to the measured shifts of 6 sites. So few sites, of which only one is in a metal, make the known error itself unsure. The one of Np(VI) was missed by 16 mm/s when it was left out of the fit. We haven't compared this nucleus's calculated couplings with measured ones.", "Spin–orbit coupling is left out, which can move the gradients at and beside Np and Pu. In our tests it moved some heavy elements' by next to nothing, and Bi's in Bi₂Se₃ by over half.", "The gradients are those of the magnetic state, whose order, uneven filling of the orbitals or slight distortion can give a site a gradient or an asymmetry that the structure's symmetry forbids.", "The remaining notes are on the crystal's structure and ground state.", "The ground state's moments on neptunium and plutonium are the spins alone, without the orbital moments that spin–orbit coupling brings. The real moments on neptunium and plutonium, and their order, may be quite different, or they may vanish.", "r²SCAN+U can choose the wrong magnetic order, or give one to a crystal that really has none."], "caution": "The crystal's structure or ground state is in some doubt; see the notes after the results.", "structure": {"cell": {"a": 5.989, "b": 6.165, "c": 10.477, "beta": 125.06}, "sites": [["Sr", "4e", 0.2408, 0.0471, 0.753], ["Np", "2a", 0, 0, 0], ["Pu", "2d", 0.5, 0, 0.5], ["O", "4e", 0.1424, 0.2035, 0.4395], ["O", "4e", 0.2489, 0.7006, 0.447], ["O", "4e", 0.356, 0.0465, 0.2501]], "relaxed_in": "r²SCAN+U (U = 1 eV on Np and 1 eV on Pu)", "starting_structure": "a calculated one from the Alexandria database"}, "values": {"sites": {"Np": {"isomer_shift_mm_per_s": -11, "quadrupole_coupling_mm_per_s": null}}}, "ground_state": {"method": "r²SCAN+U", "program": "dft", "energy_above_hull_meV_per_atom": 21, "magnetic_order": "ferromagnetic"}, "notes_on_the_results": {"notes": ["At Np the calculation gives a quadrupole coupling eQVzz of +22.10 mm/s, from Vzz = +11.3 at 57° to its shortest bond (to O) and η = 0.23, with Vzz in 10²¹ V/m².", "No quadrupole coupling is given as a value, since the f shell may be partly filled, and this calculation can't be relied on for which of its orbitals are filled.", "No hyperfine field is given, since at Np it usually comes mostly from the 5f electrons' orbital moment, which needs spin–orbit coupling.", "The remaining notes are on the crystal's structure and ground state.", "The electrons with a U may settle in several states, and this is the lowest that a search found in this cell."]}, "run_times": {"this_property": ["r²SCAN single point (20 atoms, 36 k-points, spin-polarised): 2.2 min on 4 vCPUs (Intel Xeon).", "r²SCAN single point (20 atoms, 120 k-points, spin-polarised): 84 s on 16 vCPUs (Intel Xeon).", "r²SCAN single point with electric field gradients (20 atoms, 120 k-points, spin-polarised, 800 eV cutoff): 3.2 min on 16 vCPUs (Intel Xeon).", "Together these used 83 vCPU-minutes."]}}